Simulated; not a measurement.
{"formula": "Pt7Sn3", "space_group": "C2/m", "property": "relaxed structure and formation energy", "method": {"name": "r²SCAN", "program": "our DFT code", "known_error": "On alloys and other crystals with few anions or none in our tests, it missed measured formation enthalpies by 0.05 eV per atom and volumes by 1.5% on average. Its competing phases and elements may have used any of our builds. Put on one zero, their energies agreed within 0.13 meV per atom in nine of ten, but about one magnetic run in fifty ended in another state."}, "notes": ["The values with spin–orbit coupling rest on a further run, with no atom moved. All the others leave it out. In our tests on six compounds, our DFT code and VASP differed by 0.01 eV per atom on average in the coupling's effect on the formation energy.", "The hull is built from a list of measured and predicted phases of these elements, in the same method. Most of those were relaxed by a learned potential and then loosely by DFT, which in a few left the potential's cell as it was.", "In our tests the cohesive energies of 22 transition metals missed by 0.4 eV per atom on average, and a compound carries its elements' errors in proportion.", "The states at the Fermi level are averaged over about 0.1 eV.", "A label such as Pt1 counts that element's sites, in the structure's order.", "The formation energy is relative to fcc Pt and grey Sn.", "Our list of phases has no other structure of this formula, so none was compared.", "r²SCAN puts grey tin, the reference for Sn, about 0.1 eV per atom too far below white tin, the metal (against the real difference in Mehl et al., arXiv:2010.07168). So a metal's formation energy can be about 0.1 eV too high for each Sn atom, as our fit to measured intermetallics also finds, with a wide scatter. That changes its energy above the hull only where elemental Sn is a competing phase."], "values": {"formation_energy_eV_per_atom": -0.357, "energy_above_hull_meV_per_atom": 78, "cohesive_energy_eV_per_atom": 5.31, "band_gap_eV": 0.0, "states_at_fermi_level_per_eV_per_atom": 0.24, "unenhanced_sommerfeld_coefficient_mJ_per_K2_per_mol_of_atoms": 0.57, "density_g_per_cm3": 16.88, "volume_Å3_per_atom": 16.94, "magnetic_order": "none", "formation_energy_with_spin_orbit_eV_per_atom": -0.312, "band_gap_with_spin_orbit_eV": 0.0, "states_at_fermi_level_with_spin_orbit_per_eV_per_atom": 0.26, "dimensions_of_bonding": 3, "is_polar": false, "nearest_neighbours_Å": {"Pt–Sn": 2.7, "Pt–Pt": 2.77}, "neighbours": {"Pt1": "4 Sn (2 at 2.79 and 2 at 2.90 Å) and 8 Pt (4 at 2.83 and 4 at 2.84 Å) [cuboctahedron]", "Pt2": "5 Sn at 2.72 to 3.21 Å and 7 Pt at 2.85 to 3.09 Å [cuboctahedron]", "Pt3": "7 Pt at 2.77 to 2.94 Å and 5 Sn (2 at 2.81, 2 at 2.93 and 1 at 3.35 Å) [cuboctahedron]", "Pt4": "4 Sn (2 at 2.70 and 2 at 2.83 Å) and 8 Pt at 2.77 to 3.09 Å [cuboctahedron]", "Sn1": "12 Pt (10 at 2.79 to 2.83 and 2 at 3.21 Å) [cuboctahedron]", "Sn2": "10 Pt (9 at 2.70 to 2.93 and 1 at 3.35 Å) and 2 Sn at 3.26 Å [cuboctahedron]"}, "lowest_mixture_of_other_formulas": [{"formula": "Pt3Sn", "space_group": "Pm-3m", "share_of_atoms": 0.8, "formation_energy_eV_per_atom": -0.393, "structure_is_from": "the Materials Project"}, {"formula": "PtSn", "space_group": "P6_3/mmc", "share_of_atoms": 0.2, "formation_energy_eV_per_atom": -0.607, "structure_is_from": "the Materials Project"}], "energy_above_that_mixture_meV_per_atom": 78}, "structure": {"cell": {"a": 15.632, "b": 3.942, "c": 5.58, "beta": 99.9}, "sites": [["Pt", "2a", 0, 0, 0], ["Pt", "4i", 0.2077, 0, 0.6487], ["Pt", "4i", 0.4055, 0, 0.207], ["Pt", "4i", 0.4037, 0, 0.7017], ["Sn", "2c", 0, 0, 0.5], ["Sn", "4i", 0.1879, 0, 0.1281]], "relaxed_in": "r²SCAN", "before_relaxation": {"source": "a calculated one from the Alexandria database", "space_group": "C2/m", "cell": {"a": 15.646, "b": 3.986, "c": 5.639, "beta": 99.97}, "sites": [["Pt", "2a", 0, 0, 0], ["Pt", "4i", 0.2077, 0, 0.6449], ["Pt", "4i", 0.4037, 0, 0.2026], ["Pt", "4i", 0.4045, 0, 0.6986], ["Sn", "2c", 0, 0, 0.5], ["Sn", "4i", 0.1882, 0, 0.1278]]}}, "notes_on_the_results": {"notes": ["DFT reaches this structure both by itself and after a learned potential has taken the relaxation's first steps. No distortion of lower symmetry was looked for, except any that an order of spins or orbitals brings, so the crystal may be unstable against one.", "No lower state came from starting with parallel spins.", "It has no gap, as the valence and conduction bands overlap, by at least 0.56 eV.", "With spin–orbit coupling it has no gap, as the valence and conduction bands overlap by at least 0.44 eV. Without it there is none, as they overlap by at least 0.56 eV. The two overlaps come from different k-points, so a change in them needn't all be the coupling's."]}, "run_times": {"relaxation_and_ground_state": ["The learned potential PET-MAD, first guess at the structure, which DFT may not use (10 atoms): 16 s on 4 vCPUs (Intel Xeon).", "Our DFT code, r²SCAN single point, 3 runs (10 atoms): from 7 s (200 k-points, light settings) to 10 s (64 k-points, spin-polarised) on 4 vCPUs (AMD EPYC), summing to 27 s.", "Our DFT code, r²SCAN single point, 3 runs (10 atoms): from 4 s (200 k-points, spin-polarised, light settings) to 21 s (675 k-points) on 16 vCPUs, summing to 30 s.", "Our DFT code, r²SCAN relaxation, 3 runs (10 atoms): from 9 s (100 k-points, 6 steps) to 30 s (243 k-points, 13 steps) on 16 vCPUs (Intel Xeon), summing to 58 s.", "Our DFT code, r²SCAN single point with band energies, 4 runs (10 atoms, 288 k-points): from 12 s (bands at 54 k-points) to 23 s (bands at 1,369 k-points) on 16 vCPUs, summing to 70 s.", "Our DFT code, r²SCAN single point with density of states (10 atoms, 120 k-points, 960-point k-mesh for the density of states): 18 s on 16 vCPUs (Intel Xeon).", "Our DFT code, r²SCAN+SOC single point with density of states (10 atoms, 120 k-points, 960-point k-mesh for the density of states): 68 s on 16 vCPUs (Intel Xeon).", "Our DFT code, r²SCAN+SOC single point with band energies (10 atoms, 120 k-points, bands at 14 k-points): 24 s on 16 vCPUs (Intel Xeon).", "Together these used 74 vCPU-minutes."]}}